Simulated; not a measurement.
{"formula": "La2YAg", "space_group": "P4mm", "property": "a calculation that gave no result", "of": {"calculation": "a calculation of field gradients", "settings": {"element": "La", "spin_orbit": false}}, "method": {"name": "a calculation of field gradients, for the crystal as relaxed in r²SCAN", "program": "dft"}, "notes": ["The remaining notes are on the crystal's structure and ground state.", "r²SCAN can give a metal moments that are too large, or that the real one lacks, and can choose the wrong order."], "structure": {"cell": {"a": 3.729, "c": 8.989}, "sites": [["La", "1a", 0, 0, 0], ["La", "1b", 0.5, 0.5, 0.2995], ["Y", "1a", 0, 0, 0.5856], ["Ag", "1b", 0.5, 0.5, 0.7681]], "relaxed_in": "r²SCAN", "starting_structure": "a calculated one from the Alexandria database"}, "ground_state": {"method": "r²SCAN", "program": "dft", "energy_above_hull_meV_per_atom": 14, "magnetic_order": "antiferromagnetic"}, "notes_on_the_results": {"notes": ["The electrons settled in another state when they were calculated again."]}, "run_times": {"this_calculation": ["r²SCAN single point with electric field gradients, 2 runs (8 atoms, 1,536 k-points, spin-polarised): 3.8 to 6.2 min each on 16 vCPUs (AMD EPYC)."]}}